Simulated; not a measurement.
{"formula": "GaP", "space_group": "F-43m", "property": "a dopant's or impurity's charge states, levels and formation energy", "of": {"defect": "Si on P's site"}, "series": ["Guests on P's site in GaP (F-43m)", "Si on P's site in different crystals"], "results": {"r²SCAN": {"method": {"name": "r²SCAN supercell at one k-point, searched from several starting structures in PBEsol, corrected for its size, and set against HSE06's band edges, with the energies of the states that are stable or nearly so from a larger supercell of 128 atoms", "program": "VASP 6.6.1 for the supercells and the alignment of the band edges, and our DFT code for the host's permittivities, gap in HSE06 and competing phases, with our own scripts for the search, the relaxations and the size correction", "known_error": "As it's run here, 23 levels of single acceptors were 0.20 eV from measured ones on average, or 48% of their mean depth, and mostly too deep. It gave no value for 1 more, which may be the harder ones. The tests of the method as it's run here weren't blind: the calculation, and our rules for which values count, were refined after results on those cases had been seen, though nothing was fitted to them. With earlier builds and no larger supercell, a blind test missed our pass mark on 15 acceptors, whose depths were 0.20 eV from measured ones on average (75% of the mean depth), and mostly too large. Formation energies were checked only for 8 interstitial 3d metals in Si, and were 0.43 eV (16%) from measured ones on average, and mostly too low.", "formation_energies": "They are VASP's, all shifted by under 0.01 eV, which is our DFT code's difference from it on single points at a charge of −1, each with its own elements. That is because VASP's PAW files here are lighter."}, "values": {"host_band_gap_in_HSE06_eV": 2.26, "stable_charges": [0, -1], "transition_levels": [{"charges": "0/-1", "above_valence_band_eV": 0.21, "below_conduction_band_eV": 2.05}], "formation_energy_with_fermi_level_at_valence_band_top_eV": {"0": 1.31, "-1": 1.53}, "formation_energy_with_fermi_level_in_mid_gap_eV": 0.4, "growth_for_these_energies": {"favours_the_defect": "most", "chemical_potentials_from_elements_at_0_K_eV": {"Si": 0.0, "P": -1.05}, "in_equilibrium_with": ["elemental Ga", "elemental Si"]}, "unpaired_electrons": {"0": 1, "-1": 0}}, "bader_charges": {"method": "Bader's partition of r²SCAN's density in our DFT code, on VASP's structures and spins, in units of e. They are usually much smaller than formal charges.", "by_the_cell's_charge": {"0": {"guest": -0.18, "atom_that_it_replaces": -0.92, "nearest_neighbours": [{"element": "Ga", "count": 4, "mean_charge": 0.69, "in_the_perfect_crystal": 0.92}]}, "−1": {"guest": -0.18, "atom_that_it_replaces": -0.92, "nearest_neighbours": [{"element": "Ga", "count": 4, "mean_charge": 0.66, "in_the_perfect_crystal": 0.92}]}}}, "second_code": {"method": "Our DFT code repeated the stable states in r²SCAN as single points on VASP's structures and spins, with its own PAW files and its own energies of the elements. It then searched each for a lower electronic state, with the spin free and the atoms held. The structures, the band edges, any change in a larger supercell and any hydrogen-like estimate are taken from the first calculation, so those aren't checked.", "levels_above_valence_band": {"(0/−1)": {"VASP_eV": 0.21, "dft_eV": 0.21, "difference_as_percent_of_the_gap": -0.2}}, "formation_energy_from_the_elements_in_mid_gap": {"VASP_eV": 1.45, "dft_eV": 1.45, "difference_as_percent": -0.3}, "search_by_charge": {"0": "It found no state more than 0.05 eV lower.", "−1": "It found no state more than 0.05 eV lower."}}}, "HSE06": {"method": {"name": "HSE06 supercell at one k-point, with the atoms relaxed from where r²SCAN left them after a search in PBEsol, and corrected for its size, with r²SCAN's changes of energy in a larger supercell of 128 atoms", "program": "Our DFT code, after the semilocal runs in VASP 6.6.1, with our own scripts for the search, the relaxations and the size correction", "known_error": "As it's run here, 22 levels of single acceptors were 0.12 eV from measured ones on average, or 29% of their mean depth. It gave no value for 2 more, which may be the harder ones. The tests of the method as it's run here weren't blind: the calculation, and our rules for which values count, were refined after results on those cases had been seen, though nothing was fitted to them."}, "values": {"host_band_gap_eV": 2.26, "stable_charges": [0, -1], "further_charges_may_be_stable": true, "transition_levels": [{"charges": "0/-1", "above_valence_band_eV": 0.33, "below_conduction_band_eV": 1.93}], "capture_of_a_carrier": {"charge_before": 0, "captures": "electron", "zero_phonon_line_eV": 1.93, "relaxation_energy_eV": 0.2, "mean_phonon_energy_meV": 37, "huang_rhys_factor": 5.3, "classical_barrier_to_nonradiative_capture_eV": 3.83, "emission_peak_if_radiative_eV": 1.74, "emission_width_at_300_K_eV": 0.26}}}, "DD-RSH-CAM": {"method": {"name": "DD-RSH-CAM supercell at one k-point, with the atoms relaxed from where r²SCAN left them after a search in PBEsol, and corrected for its size, with r²SCAN's changes of energy in a larger supercell of 128 atoms", "program": "Our DFT code, after the semilocal runs in VASP 6.6.1, with our own scripts for the search, the relaxations and the size correction", "known_error": "As it's run here, 20 levels of single acceptors were 0.53 eV from measured ones on average, or 122% of their mean depth, and mostly too deep. We count that as a miss. It gave no value for 4 more, which may be the harder ones. The tests of the method as it's run here weren't blind: the calculation, and our rules for which values count, were refined after results on those cases had been seen, though nothing was fitted to them."}, "values": {"host_band_gap_eV": 2.31, "stable_charges": [0, -1], "further_charges_may_be_stable": true, "transition_levels": [{"charges": "0/-1", "above_valence_band_eV": 0.43, "below_conduction_band_eV": 1.88}], "capture_of_a_carrier": {"charge_before": 0, "captures": "electron", "zero_phonon_line_eV": 1.88, "relaxation_energy_eV": 0.2, "mean_phonon_energy_meV": 37, "huang_rhys_factor": 5.4, "classical_barrier_to_nonradiative_capture_eV": 3.56, "emission_peak_if_radiative_eV": 1.68, "emission_width_at_300_K_eV": 0.26}}}}, "agreement": "The functionals r²SCAN, HSE06 and DD-RSH-CAM agree that this defect can turn negative (an acceptor level), and that it is stable at a charge of 0 and −1. A level counts here however deep it is, and needn't dope the crystal. Further charges may be stable in HSE06 and DD-RSH-CAM. The one level that can be compared is (0/−1): r²SCAN, HSE06 and DD-RSH-CAM put it 9%, 15% and 19% of the way up their gaps, and differ by 10% of the gap. These results aren't independent: the hybrids start from r²SCAN's structures and spins, or from each other's, and try no other charge, and r²SCAN takes HSE06's band edges.", "formation_energy_from_the_elements_in_mid_gap": {"about": "The guest comes from its element at 0 K, and any atom that it replaces returns to its own, so no compound limits their chemical potentials. The Fermi level is in the middle of HSE06's gap, and each method has its own lowest charge there. The elements have r²SCAN's structures and magnetic orders in each method, but for weak moments and moves worth under 0.05 eV, and any change that r²SCAN found in a larger supercell is added in each. Unless it's noted otherwise, the r²SCAN and rev-vdW-DF2 values are VASP's, shifted by our DFT code's difference from it on single points in r²SCAN. The HSE06 value comes from the same code and supercells as its levels, with no dispersion forces. The rev-vdW-DF2 value comes from single points in VASP on r²SCAN's structures and spins, at each charge within 0.5 eV of the lowest in r²SCAN. HSE06's and rev-vdW-DF2's formation energies haven't been checked against measurements.", "r²SCAN": {"program": "VASP, shifted towards our DFT code", "charge": -1, "energy_eV": 1.45}, "HSE06": {"program": "our DFT code", "charge": -1, "energy_eV": 1.53, "by_charge_with_fermi_level_at_valence_band_top_eV": {"0": 2.34, "−1": 2.66}}, "rev-vdW-DF2": {"program": "VASP, shifted towards our DFT code", "charge": -1, "energy_eV": 1.25}, "agreement": {"on_the_sign": "they agree", "spread_eV": 0.28, "spread_as_percent_of_the_mean_size": 20}}, "explaining_quantities": {"about": "These are for the first supercell, and the charges that came out stable, except those whose energy is only an estimate. Each functional relaxes from the last one's structure, and stops once it's predicted to gain under 8 meV more (16 in r²SCAN, after its first step), so distances may be a few hundredths of an Å off its own minimum, or still the last one's. One k-point can split bonds that should be equal, by as much as 6% for a soft centre in a narrow gap, and so a splitting of that size doesn't show a real distortion. A guest's move off its site may be false too. Orbitals are Kohn–Sham ones at the supercell's one k-point, which misses the band edges, and count from that functional's own valence-band top with no correction for the cell's charge, so they aren't transition levels. The nearest atoms needn't all be bonded.", "host_band_edges_on_r²SCAN's_structure_with_the_mean_potentials_aligned": {"r²SCAN": {"valence_band_top_eV": 0.0, "conduction_band_bottom_eV": 1.85}, "HSE06": {"valence_band_top_eV": -0.25, "conduction_band_bottom_eV": 2.01}}, "host_static_permittivity_in_r²SCAN_principal_values": [11.4, 11.4, 11.4], "r²SCAN": {"moments_and_shares": "within VASP's atomic spheres", "nearest_atoms_of_the_replaced_atom_Å": {"Ga": [2.36, 2.36, 2.36, 2.36]}, "by_charge": {"0": {"no_atom_moved_in_this_functional": true, "nearest_atoms_Å": {"Ga": [2.33, 2.34, 2.38, 2.38]}, "guest_off_its_site_Å": 0.01, "largest_move_of_a_host_atom_Å": 0.04, "the_cell's_moment_μB": 1, "moment_on_the_guest_μB": 0.08, "highest_filled_orbital": {"eV": 0.03, "percent_on_the_guest": 7}, "lowest_empty_orbital": {"eV": 0.23, "percent_on_the_guest": 10}}, "-1": {"no_atom_moved_in_this_functional": true, "nearest_atoms_Å": {"Ga": [2.34, 2.34, 2.34, 2.34]}, "guest_off_its_site_Å": 0.02, "largest_move_of_a_host_atom_Å": 0.04, "the_cell's_moment_μB": 0, "highest_filled_orbital": {"eV": 0.13, "percent_on_the_guest": 9}, "lowest_empty_orbital": {"eV": 2.29, "percent_on_the_guest": 0}}}}, "HSE06": {"moments_and_shares": "Hirshfeld's and Voronoi's, in our DFT code", "nearest_atoms_of_the_replaced_atom_Å": {"Ga": [2.36, 2.36, 2.36, 2.36]}, "by_charge": {"+1": {"is_settled": false, "nearest_atoms_Å": {"Ga": [2.34, 2.35, 2.45, 2.46]}, "guest_off_its_site_Å": 0.05, "largest_move_of_a_host_atom_Å": 0.1, "the_cell's_moment_μB": 0, "highest_filled_orbital": {"eV": -0.4, "percent_on_the_guest": 18}, "lowest_empty_orbital": {"eV": 0.37, "percent_on_the_guest": 16}}, "0": {"nearest_atoms_Å": {"Ga": [2.35, 2.35, 2.42, 2.42]}, "guest_off_its_site_Å": 0.03, "largest_move_of_a_host_atom_Å": 0.07, "the_cell's_moment_μB": 1, "moment_on_the_guest_μB": 0.21, "highest_filled_orbital": {"eV": -0.03, "percent_on_the_guest": 9}, "lowest_empty_orbital": {"eV": 0.56, "percent_on_the_guest": 20}}, "-1": {"no_atom_moved_in_this_functional": true, "nearest_atoms_Å": {"Ga": [2.34, 2.34, 2.34, 2.34]}, "guest_off_its_site_Å": 0.02, "largest_move_of_a_host_atom_Å": 0.04, "the_cell's_moment_μB": 0, "highest_filled_orbital": {"eV": 0.08, "percent_on_the_guest": 12}, "lowest_empty_orbital": {"eV": 2.72, "percent_on_the_guest": 1}}}}, "DD-RSH-CAM": {"moments_and_shares": "Hirshfeld's and Voronoi's, in our DFT code", "nearest_atoms_of_the_replaced_atom_Å": {"Ga": [2.36, 2.36, 2.36, 2.36]}, "by_charge": {"+1": {"is_settled": false, "nearest_atoms_Å": {"Ga": [2.35, 2.35, 2.46, 2.46]}, "guest_off_its_site_Å": 0.05, "largest_move_of_a_host_atom_Å": 0.11, "the_cell's_moment_μB": 0, "highest_filled_orbital": {"eV": -0.36, "percent_on_the_guest": 19}, "lowest_empty_orbital": {"eV": 0.54, "percent_on_the_guest": 16}}, "0": {"nearest_atoms_Å": {"Ga": [2.35, 2.35, 2.42, 2.42]}, "guest_off_its_site_Å": 0.03, "largest_move_of_a_host_atom_Å": 0.07, "the_cell's_moment_μB": 1, "moment_on_the_guest_μB": 0.21, "highest_filled_orbital": {"eV": -0.01, "percent_on_the_guest": 10}, "lowest_empty_orbital": {"eV": 0.72, "percent_on_the_guest": 20}}, "-1": {"no_atom_moved_in_this_functional": true, "nearest_atoms_Å": {"Ga": [2.34, 2.34, 2.34, 2.34]}, "guest_off_its_site_Å": 0.02, "largest_move_of_a_host_atom_Å": 0.04, "the_cell's_moment_μB": 0, "highest_filled_orbital": {"eV": 0.1, "percent_on_the_guest": 13}, "lowest_empty_orbital": {"eV": 2.78, "percent_on_the_guest": 1}}}}}, "structure": {"host": {"relaxed_in": "r²SCAN", "relaxed_by": "our DFT code", "cell": {"a": 5.452}, "sites": [["Ga", "4a", 0, 0, 0], ["P", "4c", 0.25, 0.25, 0.25]], "starting_structure": "a measured one from the Crystallography Open Database"}, "defect_in_r²SCAN": {"supercell_vectors_Å": [[-8.178, 0.0, 8.178], [0.0, 8.178, 8.178], [-8.178, 8.178, 0.0]], "the_16_nearest_atoms_from_the_guest_by_charge_Å": {"0": [["Ga", 1.35, -1.34, 1.35], ["Ga", -1.35, -1.34, -1.36], ["Ga", -1.36, 1.41, 1.36], ["Ga", 1.36, 1.41, -1.36], ["P", -2.72, 0.0, 2.72], ["P", 2.72, 0.0, -2.72], ["P", 2.73, -2.73, 0.01], ["P", 2.73, -0.01, 2.73], ["P", 0.01, -2.73, 2.73], ["P", -2.73, -0.01, -2.73], ["P", -2.73, -2.73, -0.01], ["P", -0.01, -2.73, -2.73], ["P", -2.73, 2.74, 0.0], ["P", 0.0, 2.74, -2.74], ["P", 2.73, 2.74, 0.0], ["P", 0.0, 2.74, 2.73]], "-1": [["Ga", -1.36, 1.33, 1.36], ["Ga", 1.36, 1.33, -1.35], ["Ga", -1.34, -1.37, -1.34], ["Ga", 1.34, -1.36, 1.34], ["P", 0.02, 2.71, -2.73], ["P", -2.73, 2.71, 0.02], ["P", -0.01, 2.71, 2.73], ["P", -2.72, -0.04, -2.72], ["P", 2.73, 2.71, -0.01], ["P", 2.73, -0.04, 2.73], ["P", -2.73, -0.01, 2.74], ["P", 2.74, -0.01, -2.73], ["P", -0.01, -2.75, -2.73], ["P", 0.01, -2.75, 2.73], ["P", -2.73, -2.75, -0.01], ["P", 2.73, -2.75, 0.01]]}}}, "notes": {"on all the methods": ["Charges from +1 to −1 were calculated, in a supercell of 54 atoms whose images lie 11.6 Å apart. There, at one mean-value k-point, away from Γ, VASP relaxed 21 defect structures with PBEsol, and then, with r²SCAN, the best at each charge that the defect held. A relaxation stops, often at its first step in the second functional, once it is predicted to gain under 4 meV more in the first or 8 meV in the second (16 after its first step), and that gain is counted. One that runs out of steps may have up to 50 meV left. The size correction (after Kumagai and Oba) uses a static permittivity of 11.4. Of the structures in PBEsol, 12 began from random distortions, at charges of +1, 0 and −1. Where PBEsol left other forms near the best there, the lowest few were relaxed in r²SCAN too. That stage found no clearly lower state that is counted.", "Only the nearest neighbours are listed, so longer bonds may be left out.", "Every value leaves out spin–orbit coupling, which in r²SCAN narrows the host's gap by 0.03 eV (1%).", "The host was relaxed with its symmetry kept. On a coarser k-mesh that both codes took, VASP's gap with the supercell's PAW files differs from our DFT code's in HSE06 by +0.000 eV (+0.0%), and in DD-RSH-CAM by +0.011 eV (+0.5%).", "DD-RSH-CAM's share of exact exchange comes from the electronic permittivity in r²SCAN, and wasn't made self-consistent. Fitted to the screening in the random-phase approximation on r²SCAN's bands, its inverse range is 1.25 Å⁻¹.", "The search can still miss a lower structure. In 91 settled defects of a random sample, twelve further random starting structures at each charge that they held lowered the least energy at some Fermi level by over 0.1 eV in 11, in r²SCAN's first supercell. The median of those falls was 0.4 eV (17% of the gap), and the largest 1.9 eV. Counting unstable charges too, 27 of 424 states fell by over 0.1 eV. This record's values include no such further random structures.", "To scale any error here, 0.1 eV is 4.4% of this crystal's gap in HSE06. The tests and other runs of ours that the methods' notes cite mostly used earlier builds of the programs."], "on r²SCAN": ["Aligned by the mean electrostatic potential, HSE06's valence-band top lies 0.25 eV below r²SCAN's, and its conduction-band bottom 0.16 eV above r²SCAN's, whose gap is 1.85 eV with the supercell's settings. Unless it is said below, a deep level stays put while those edges move, so its depth changes by that edge's shift.", "With r²SCAN, VASP also relaxed the states that are stable or nearly so in a larger supercell, of 128 atoms whose images lie 15.4 Å apart, and corrected them likewise. That changed their energies by +0.09 eV at +1, +0.08 eV at 0 and −0.02 eV at −1. The results include those changes, while the structures and the relaxation that follows a capture are the first cell's. Any other charge takes the change of the nearest one that was repeated. Counting from the valence-band top, the first cell alone gave (0/−1) at 0.31 eV.", "At a charge of 0 the hole has a wide orbital made of the band's own states, so that hole's energy is counted from the valence-band top, and moves with it from r²SCAN to HSE06.", "At a charge of −1, it has 4 Ga at 2.34 Å, where P had 4 Ga at 2.36 Å. At a charge of 0, with one unpaired electron and 43% of the atoms' spin on one Si, two P and two Ga, it has 4 Ga at 2.33 to 2.38 Å, where P had 4 Ga at 2.36 Å.", "The following capture's numbers are only for information, and aren't settled, since a carrier has a wide orbital, which so small a cell confines. At a charge of 0 the defect can capture an electron from the conduction-band bottom, which frees 2.05 eV. The atoms then move, by 0.8 amu^½ Å in mass-weighted distance, and give 0.10 eV to phonons, so the emission peaks at 1.95 eV. Of that relaxation, 0.04 eV is the correction for the cell's size, mostly for the ions' polarisation beyond it. The motion and its forces are only those within the cell. They relax too little within the cell for the phonons' energy to be told from noise, but by a classical estimate the band is 0.17 eV wide at half its height at 300 K. As it came, that energy is 39 meV, for a Huang–Rhys factor of 2.5, which is only for information. The two states' parabolas cross 9.6 eV up, which is the classical barrier to capture without light. Any error in HSE06's gap passes into these energies.", "These further numbers aren't settled. At a charge of 0 the search for a trapped hole found one that is bound by 0.51 eV, but only 16% of it lies on its leading atom. The distortion that traps the hole costs 0.27 eV, so that its light would peak at 1.48 eV.", "With the Fermi level at the valence-band top, the formation energy is 1.35 eV at a charge of +1. By these runs that charge is never stable, and in a larger cell the defect may not keep it.", "With the Fermi level less than 0.73 eV below the conduction-band bottom its energy is below zero, so it would form until it had pushed the Fermi level back.", "The chemical potentials rest on energies at 0 K in r²SCAN, by our DFT code, of the elements, the host and any competing phases, each relaxed within its symmetry and searched for lower magnetic states in small cells. Those phases were picked from lists of known and predicted crystals by earlier calculations and learned potentials' estimates, so one may have been missed. Unmeasured cells that seem to be only the host with a little of the guest weren't counted."], "on HSE06": ["Our DFT code then relaxed the perfect cell and four of the defect's structures in HSE06, on the same lattice. The perfect cell's atoms hardly moved. The valence-band top is the perfect cell's highest level, moved by HSE06's step from its k-point to the true top, and the gap of 2.3 eV is HSE06's by our DFT code.", "A charge of +1 isn't counted, since its last carriers may belong to the host, and stay near the defect only in so small a cell. But it may be a real state of the defect.", "At each structure's end our DFT code searched for a lower electronic state, with the net spin free. The atoms were held in that search, so it can miss a state that is lower only once they have moved. For the states that count it found none more than 0.03 eV lower.", "With r²SCAN, VASP also relaxed the states that are stable or nearly so in a larger supercell, of 128 atoms whose images lie 15.4 Å apart, and corrected them likewise. That changed their energies by +0.09 eV at +1, +0.08 eV at 0 and −0.02 eV at −1. HSE06 wasn't run in that cell, and its energies at those charges are given the same changes. Any other charge takes the change of the nearest one that was repeated.", "As the Fermi level rises through the gap, the defect's charge seems to go from +1 to 0, then −1. (+1/0) isn't settled, and came out 0.03 eV above the valence-band top and 2.23 eV below the conduction-band bottom. (0/−1) lies 0.33 eV above the valence-band top and 1.93 eV below the conduction-band bottom.", "Counting from the valence-band top, the study from r²SCAN's energies, in the same gap, has (0/−1) at 0.21 eV.", "At a charge of −1, it has 4 Ga at 2.34 Å, where P had 4 Ga at 2.36 Å. At a charge of 0, with one unpaired electron and 42% of the atoms' spin on one Si and two P, it has 4 Ga at 2.35 to 2.42 Å, where P had 4 Ga at 2.36 Å. At a charge of +1, it has 4 Ga at 2.34 to 2.46 Å, where P had 4 Ga at 2.36 Å.", "The defect's own relaxation in HSE06 gained 0.03 eV at +1, 0.02 eV at 0 and 0.00 eV at −1.", "At a charge of 0 the defect can capture an electron from the conduction-band bottom, which frees 1.93 eV. The atoms then move, by 1.4 amu^½ Å in mass-weighted distance, and give 0.20 eV to phonons, so the emission peaks at 1.74 eV. Of that relaxation, 0.05 eV is the correction for the cell's size, mostly for the ions' polarisation beyond it. The motion and its forces are only those within the cell. By the forces that set off that motion, the phonons' mean energy is 37 meV, and so the Huang–Rhys factor is 5.3. That makes the band 0.20 eV wide at half its height in the cold, and 0.26 eV at 300 K. The two states' parabolas cross 3.8 eV up, which is the classical barrier to capture without light. Any error in HSE06's gap passes into these energies. Stiff modes rule the phonons' mean energy, so the Huang–Rhys factor is a lower bound. This hybrid's light, as it's calculated here, wasn't checked against measurement."], "on DD-RSH-CAM": ["Our DFT code then relaxed the perfect cell and four of the defect's structures in DD-RSH-CAM, on the same lattice. The perfect cell's atoms hardly moved. The valence-band top is the perfect cell's highest level, moved by DD-RSH-CAM's step from its k-point to the true top, and the gap of 2.3 eV is DD-RSH-CAM's by our DFT code. DD-RSH-CAM's share of exact exchange falls from 100% at short range to 11% at long range, which is the inverse of the crystal's electronic permittivity, and is half way between at 0.4 Å.", "A charge of +1 isn't counted, since its last carriers may belong to the host, and stay near the defect only in so small a cell. But it may be a real state of the defect.", "At each structure's end our DFT code searched for a lower electronic state, with the net spin free. The atoms were held in that search, so it can miss a state that is lower only once they have moved. For the states that count it found none more than 0.03 eV lower.", "With r²SCAN, VASP also relaxed the states that are stable or nearly so in a larger supercell, of 128 atoms whose images lie 15.4 Å apart, and corrected them likewise. That changed their energies by +0.09 eV at +1, +0.08 eV at 0 and −0.02 eV at −1. DD-RSH-CAM wasn't run in that cell, and its energies at those charges are given the same changes. Any other charge takes the change of the nearest one that was repeated.", "As the Fermi level rises through the gap, the defect's charge seems to go from +1 to 0, then −1. (+1/0) isn't settled, and came out 0.12 eV above the valence-band top and 2.19 eV below the conduction-band bottom. (0/−1) lies 0.43 eV above the valence-band top and 1.88 eV below the conduction-band bottom.", "Counting from the valence-band top, the study from r²SCAN's energies, in HSE06's gap of 2.3 eV, has (0/−1) at 0.21 eV. That puts (0/−1) 2.05 eV below HSE06's conduction-band bottom.", "At a charge of −1, it has 4 Ga at 2.34 Å, where P had 4 Ga at 2.36 Å. At a charge of 0, with one unpaired electron and 42% of the atoms' spin on one Si and two P, it has 4 Ga at 2.35 to 2.42 Å, where P had 4 Ga at 2.36 Å. At a charge of +1, it has 4 Ga at 2.35 to 2.46 Å, where P had 4 Ga at 2.36 Å.", "The defect's own relaxation in DD-RSH-CAM gained 0.03 eV at +1, 0.02 eV at 0 and 0.00 eV at −1.", "At a charge of 0 the defect can capture an electron from the conduction-band bottom, which frees 1.88 eV. The atoms then move, by 1.4 amu^½ Å in mass-weighted distance, and give 0.20 eV to phonons, so the emission peaks at 1.68 eV. Of that relaxation, 0.05 eV is the correction for the cell's size, mostly for the ions' polarisation beyond it. The motion and its forces are only those within the cell. By the forces that set off that motion, the phonons' mean energy is 37 meV, and so the Huang–Rhys factor is 5.4. That makes the band 0.20 eV wide at half its height in the cold, and 0.26 eV at 300 K. The two states' parabolas cross 3.6 eV up, which is the classical barrier to capture without light. Any error in DD-RSH-CAM's gap passes into these energies. Stiff modes rule the phonons' mean energy, so the Huang–Rhys factor is a lower bound. This hybrid's light, as it's calculated here, wasn't checked against measurement."]}, "run_times": ["HSE06 single point, with a search for lower states, in our DFT code, 2 runs (54 atoms): 60 to 87 s each on 8 vCPUs (AMD EPYC, Intel Xeon).", "HSE06 relaxation, with a search for lower states, in our DFT code, 5 runs (54 atoms): 44 to 886 s each on 8 vCPUs (AMD EPYC, Intel Xeon).", "HSE06 band edges of the host in our DFT code (2 atoms): 6 s on 16 vCPUs (AMD EPYC).", "DD-RSH-CAM single point, with a search for lower states, in our DFT code, 2 runs (54 atoms): 110 to 125 s each on 8 vCPUs (AMD EPYC, Intel Xeon).", "DD-RSH-CAM relaxation, with a search for lower states, in our DFT code, 5 runs (54 atoms): 57 to 1,387 s each on 8 vCPUs (AMD EPYC, Intel Xeon).", "DD-RSH-CAM band edges of the host in our DFT code (2 atoms): 6 s on 16 vCPUs (AMD EPYC).", "HSE06 single point of a reference in our DFT code, 2 runs (2 to 4 atoms): 7 to 9 s each on 8 vCPUs (AMD EPYC).", "r²SCAN single point, with a search for lower states, in our DFT code, 3 runs (54 atoms): 28 to 102 s each on 8 vCPUs (AMD EPYC).", "r²SCAN single point of a reference in our DFT code, 2 runs (2 to 4 atoms): 2 to 3 s each on 8 vCPUs (AMD EPYC)."]}